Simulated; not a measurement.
{"formula": "Tl6TeO6", "space_group": "R-3", "property": "lattice thermal conductivity", "of": {"temperature_K": 600}, "method": {"name": "the phonons' Boltzmann equation with three-phonon, four-phonon and isotope scattering, and wave-like tunnelling between branches, on forces from r²SCAN", "program": "The DFT code, phono3py 4.13 and FourPhonon 1.3, with our own scripts for the force constants", "known_error": "In our tests near 300 K, some in PBEsol, crystals that were too anharmonic for this method or had imaginary modes came out at 0.3 to 4 times the measured value."}, "notes": ["The crystal is taken as perfectly ordered, and any mixing of its elements on one kind of site, as in a solid solution, would usually lower the conductivity, and greatly if their masses differ widely.", "Wavevectors q are in the reciprocal axes of the conventional cell. After ≡ comes the shortest equivalent one.", "The vibrations are calculated without spin–orbit coupling, which can shift them with such heavy atoms.", "The remaining notes are on the crystal's structure and ground state.", "The gap in r²SCAN is typically 20 to 30% too narrow, by our tests."], "caution": "Some of these results are doubtful; see the notes after them.", "structure": {"cell": {"a": 9.647, "c": 9.426}, "sites": [["Tl", "18f", 0.0507, 0.2364, 0.6707], ["Te", "3a", 0, 0, 0], ["O", "18f", 0.1657, 0.1654, 0.8809]], "relaxed_in": "r²SCAN", "starting_structure": "a calculated one from the Materials Project"}, "values": {"conductivity_W_per_m_K": null}, "ground_state": {"method": "r²SCAN", "program": "dft", "energy_above_hull_meV_per_atom": 0, "magnetic_order": "none"}, "notes_on_the_results": {"notes": ["The conductivity isn't settled, since at 600 K the calculated widths of its phonons are on average 16.7% of their frequencies, counting none as over 100%, and we trust this perturbation theory only up to 8%. Without four-phonon scattering, whose calculated rates are unsure once they are so high, the mean width would be 9.4%. The fitted force constants give no imaginary phonon.", "The solution itself came to 0.46 W/(m K), as a mean over directions. That and the figures below may be far off, and count as no values. In our tests, crystals that were too anharmonic mostly came out at 0.4 to 0.9 times their measured conductivities, but CuI at 4 times. The force constants were fitted to the forces in 108 randomly displaced supercells, with Born charges found by perturbation theory with r²SCAN.", "By direction, the solution came to 0.47 W/(m K) in the plane of a and b, and 0.43 along c.", "The heat capacity is 2.05 MJ/(m³ K). In displacements as large as classical thermal motion's, the cubic forces are 25% of the harmonic ones. The strongest bonds set that figure, which says little of a loosely held atom. Over all the modes, most of which carry little heat, the phonons' widths are on average 16.7% of their frequencies, and would be 9.4% without four-phonon scattering. Four-phonon collisions make 37% of the scattering of those that carry the heat.", "Half of the heat is carried by phonons below 26 cm⁻¹, and nine tenths below 390, in a spectrum that reaches 632 and whose widest gap runs from 196 to 256. Half is carried by free paths of over 1.1 nm, in modes that hold 2.0% of the heat capacity. Half is carried by phonons that are faster than 1.1 km/s, and half by those that live longer than 1.2 ps. These medians follow whichever modes still carry the heat, so more scattering can raise them.", "By frequency, in steps of 50 cm⁻¹ from zero, the shares of the heat are 67, 9, 4, 1, 0, 2, 0, 9 and 5%, with 3% above 450. By branch, counted from the lowest at each wavevector, the first 6 carry 12, 25, 18, 2, 2 and 2%, and the other 33 together 39%.", "These are the 8 modes with the largest shares of the heat on this mesh of 525 wavevectors, each with its number of equivalent wavevectors, its frequency, speed and lifetime, and their joint share: branch 3 at q = (1/5, 0, 0), ×6, 18 cm⁻¹, 2.2 km/s, 4.9 ps, 6.2%; branch 2 at q = (1/5, 0, 0), ×6, 10 cm⁻¹, 1.4 km/s, 8.9 ps, 4.2%; branch 3 at q = (0, 1/5, 1/7), ×6, 22 cm⁻¹, 2.1 km/s, 3.3 ps, 3.0%; branch 3 at q = (0, 0, 1/7), ×2, 11 cm⁻¹, 2.2 km/s, 12 ps, 2.9%; branch 2 at q = (1/5, 0, 1/7), ×6, 12 cm⁻¹, 1.4 km/s, 7.0 ps, 2.8%; branch 3 at q = (1/5, 0, 1/7), ×6, 20 cm⁻¹, 2.0 km/s, 3.0 ps, 2.4%; branch 2 at q = (0, 1/5, 1/7), ×6, 10 cm⁻¹, 1.2 km/s, 7.8 ps, 2.2%; branch 2 at q = (0, 1/5, 2/7), ×6, 16 cm⁻¹, 1.3 km/s, 6.3 ps, 1.7%. The modes nearest Γ also stand for the longer waves that the mesh misses, so their shares, and those of the lowest frequencies, depend on the mesh. The four-phonon rates are sampled at random, so the lifetime and share of a mode that is scattered mostly that way can be far off.", "It would be 25% higher without four-phonon scattering, the same with one isotope of each element, and the same by relaxation times. Tunnelling between modes gives 67% of it, or 0.30 W/(m K), which is left out of the shares of the heat above. Our own correction for the longest sound waves, which phono3py's mesh samples poorly, gives 4% of the conductivity. In grains of 100 nm, whose walls scatter every phonon, it is 0.45 W/(m K), or 98% as much. That includes 0.30 W/(m K) of tunnelling, which was calculated again with the walls' scattering added to the modes' widths. Of the heat in those grains, tunnelling aside, half is carried below 28 cm⁻¹ and nine tenths below 391, and the lowest three branches carry 53%. With tunnelling, the conductivity within such a grain is 0.46 W/(m K) along a, 0.46 along b and 0.43 along c. Tunnelling isn't calculated again for the mean values without four-phonon scattering and with one isotope of each element, but is held at 0.30 W/(m K).", "By the fitted force constants, the lowest optical mode at Γ is 30 cm⁻¹, with 100% of its kinetic energy on Tl; and the lowest mode of the waves that double the cell, at q = (0, 0, 3/2) ≡ (0, 1, 1/2), is 25 cm⁻¹, with 99% of its kinetic energy on Tl. Under 40 cm⁻¹ the fit can be off by tens of cm⁻¹, and can hide a weak instability. A mode can be low because its atoms are heavy, so these shares needn't show which atom is held most loosely.", "At 600 K its phonons are strongly damped. Heat then also shifts their frequencies, which is left out, and can change the value by a third or more.", "A separate calculation of its harmonic spectrum, by frozen waves, found no imaginary mode at its own wavevectors.", "The remaining notes are on the crystal's structure and ground state.", "The crystal's relaxation moved far from the starting structure."]}, "run_times": {"this_property": ["Drawing of randomly displaced supercells: 1 s on 4 vCPUs (AMD EPYC).", "r²SCAN single point, 58 runs: from 8 s (65 atoms, 4 k-points) to 26 s (65 atoms, 2×2×2 k-mesh) on 16 vCPUs, summing to 13 min.", "r²SCAN single point, 54 runs: from 14 s (39 atoms, 4 k-points) to 30 s (52 atoms, 4 k-points) on 4 vCPUs, summing to 20 min.", "r²SCAN DFPT permittivity and Born charges with their ground state (13 atoms, 81 k-points, further k-points of its own for the field's response): 19 s on 16 vCPUs (AMD EPYC).", "phono3py and FourPhonon, phonon Boltzmann transport with three-phonon scattering and randomly sampled four-phonon processes, after a fit of force constants to given forces (13 atoms, 525 three-phonon q-points): 4.9 min on 16 vCPUs (AMD EPYC).", "Together these used 6.2 vCPU-hours."]}}